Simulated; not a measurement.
{"formula": "Sr3Pt3Al", "space_group": "Cmcm", "property": "orbital make-up of the electronic states", "method": {"name": "r²SCAN, with Löwdin's projections of the states", "program": "our DFT code", "known_error": "In our tests on 61 crystals, our DFT code and VASP agreed within 0.05 eV on a centre and 1 point on a share nine times in ten, but another choice of orbitals often changes a share by 10 to 60% of itself, and typically moves a centre by 0.1 eV, or by 0.3 for an early metal's d and 0.7 for a metal's p."}, "notes": ["Our DFT code projects the states on free atoms' orbitals, made orthogonal by Löwdin's method, and our own script averages over energy, so counts and shares are approximate.", "A shell's centre is the mean energy of the middle 80% of its filled states, over all its element's atoms, and its marks are the means around their 10% and 90% points. Its count includes its share of the bonds, so a formally empty shell has one too.", "Energies are from the Fermi level, and states are counted down to −12 eV, or −17 for Al 3p. A shell may have gaps between its marks, so its centre is a mean and needn't be a level. Weight in a distant band can pull a mark far out, and the centre too.", "Densities of states are of both spins, and are converged to about 5%, except beside narrow peaks and in dips. Those at the Fermi level are averaged over about 0.1 eV, so beside a steep edge they take in its tail.", "The rest of the states lies in shells that aren't named, such as most elements' outer s, or in no orbital, as between the atoms. Most metals' empty p shells aren't projected on, so their neighbours' counts and shares take in part of that weight.", "The empty d shell of Sr is projected on for the shares, and not for the counts.", "The d shell of Sr is wide enough to take in part of the neighbours' states, so its weight at the Fermi level can be too high.", "These states are calculated without spin–orbit coupling, which would split Pt 5d."], "structure": {"cell": {"a": 4.238, "b": 11.303, "c": 14.492}, "sites": [["Sr", "4c", 0, 0.0028, 0.25], ["Sr", "8f", 0, 0.2791, 0.607], ["Pt", "4c", 0, 0.3125, 0.25], ["Pt", "8f", 0, 0.4313, 0.0823], ["Al", "4a", 0, 0, 0]], "relaxed_in": "r²SCAN", "starting_structure": "a calculated one from the Alexandria database"}, "values": {"filled_shells": {"Pt 5d": {"electrons_per_atom": 9.3, "centre_eV": -3.19, "lower_mark_eV": -4.5, "upper_mark_eV": -1.9}, "Al 3p": {"electrons_per_atom": 2.4, "centre_eV": -3.04, "lower_mark_eV": -5.4, "upper_mark_eV": -0.4}}, "states_at_the_fermi_level_per_eV_per_atom": 0.43, "mean_states_per_eV_per_atom_in_ranges_from_the_fermi_level": {"−1.5 to 0 eV": 0.39, "−0.3 to 0 eV": 0.39, "0 to 0.3 eV": 0.56, "0 to 1.5 eV": 0.62}, "shares_at_the_fermi_level_percent": {"Sr 4d": 35, "Pt 5d": 22, "Al 3p": 18, "the rest": 25}, "states_at_the_fermi_level_per_eV_per_atom_of_its_element": {"Sr 4d": 0.35, "Pt 5d": 0.22, "Al 3p": 0.54}}, "ground_state": {"method": "r²SCAN", "program": "our DFT code", "energy_above_hull_meV_per_atom": 29, "magnetic_order": "none"}, "notes_on_the_results": {"notes": ["Within 1.5 eV of the Fermi level the density of states, per eV and atom and averaged over about 0.1 eV, is highest (1.11) at +1.45 eV. Within 1.5 eV of the Fermi level it is lowest (0.22) at the lower end of that range."]}, "run_times": {"this_property": ["Our DFT code, r²SCAN single point with density of states, 2 runs (14 atoms, 243 k-points, 1,445-point k-mesh for the density of states): 56 to 63 s each on 16 vCPUs (AMD EPYC).", "Of these, the runs added for the analysis of the shells (methods run: r²SCAN) used 15 vCPU-minutes.", "Of these, the runs added for the analysis of the Fermi level (methods run: r²SCAN) used 17 vCPU-minutes.", "A calculation may also rest on runs that weren't added for it."]}}